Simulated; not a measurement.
{"formula": "Ca5Rh2Sb", "space_group": "I4/mcm", "property": "relaxed structure and formation energy", "method": {"name": "r²SCAN", "program": "dft", "known_error": "On alloys and other crystals with few anions or none in our tests, it missed measured formation enthalpies by 0.05 eV per atom and volumes by 1.5% on average. Its competing phases and elements may have used any of our builds. Put on one zero, their energies agreed within 0.13 meV per atom in nine of ten, but about one magnetic run in fifty ended in another state."}, "notes": ["A learned potential took the relaxation's first steps, and DFT finished it. No distortion of lower symmetry was looked for, except any that an order of spins or orbitals brings, so the crystal may be unstable against one.", "The values with spin–orbit coupling rest on a further run, with no atom moved and the spins started along c. All the others leave it out.", "The hull is built from a list of measured and predicted phases of these elements, in the same method. Most of those were relaxed by a learned potential and then loosely by DFT, which in a few left the potential's cell as it was.", "In our tests the cohesive energies of 22 transition metals missed by 0.4 eV per atom on average, and a compound carries its elements' errors in proportion.", "The states at the Fermi level are averaged over about 0.1 eV.", "A label such as Ca1 counts that element's sites, in the structure's order.", "The formation energy is relative to fcc Ca, fcc Rh and rhombohedral Sb.", "Our list of phases has no other structure of this formula, so none was compared."], "caution": "Some of these results are doubtful; see the notes after them.", "values": {"formation_energy_eV_per_atom": -0.638, "energy_above_hull_meV_per_atom": 0, "cohesive_energy_eV_per_atom": 3.62, "band_gap_eV": 0.0, "states_at_fermi_level_per_eV_per_atom": 0.44, "unenhanced_sommerfeld_coefficient_mJ_per_K2_per_mol_of_atoms": 1.03, "density_g_per_cm3": 4.07, "volume_Å3_per_atom": 26.93, "magnetic_order": "ferromagnetic", "kind_of_order_is_decided_in_this_method": true, "net_moment_μB_per_formula_unit": 0.48, "formation_energy_with_spin_orbit_eV_per_atom": -0.635, "band_gap_with_spin_orbit_eV": 0.0, "states_at_fermi_level_with_spin_orbit_per_eV_per_atom": 0.44, "dimensions_of_bonding": 3, "is_polar": false, "nearest_neighbours_Å": {"Rh–Rh": 2.62, "Ca–Rh": 2.97, "Ca–Sb": 3.33}, "neighbours": {"Ca1": "4 Rh at 3.07 Å, 8 Ca at 3.44 Å and 2 Sb at 3.63 Å", "Ca2": "3 Rh (1 at 2.97 and 2 at 2.98 Å), 2 Sb at 3.33 Å and 5 Ca (2 at 3.44, 1 at 3.75 and 2 at 3.83 Å)", "Rh": "1 Rh at 2.62 Å and 8 Ca (2 at 2.97, 4 at 2.98 and 2 at 3.07 Å)", "Sb": "10 Ca (8 at 3.33 and 2 at 3.63 Å)"}, "lowest_mixture_of_other_formulas": [{"formula": "Ca5Rh2", "space_group": "C2/c", "share_of_atoms": 0.51, "formation_energy_eV_per_atom": -0.333, "structure_is_from": "Alexandria"}, {"formula": "Ca5Sb3", "space_group": "Pnma", "share_of_atoms": 0.333, "formation_energy_eV_per_atom": -1.194, "structure_is_from": "the Materials Project"}, {"formula": "CaRh2", "space_group": "P6_3/mmc", "share_of_atoms": 0.156, "formation_energy_eV_per_atom": -0.448, "structure_is_by_analogy": true}], "energy_above_that_mixture_meV_per_atom": 0}, "structure": {"cell": {"a": 7.709, "c": 14.503}, "sites": [["Ca", "4c", 0, 0, 0], ["Ca", "16l", 0.1718, 0.6718, 0.1319], ["Rh", "8h", 0.3798, 0.8798, 0], ["Sb", "4a", 0, 0, 0.25]], "relaxed_in": "r²SCAN", "before_relaxation": {"source": "a guess, made by putting other elements into another crystal's structure, and relaxing or resizing it with learned potentials", "space_group": "I4/mcm", "cell": {"a": 7.654, "c": 14.876}, "sites": [["Ca", "4c", 0, 0, 0], ["Ca", "16l", 0.1747, 0.6747, 0.1305], ["Rh", "8h", 0.3816, 0.8816, 0], ["Sb", "4a", 0, 0, 0.25]]}}, "notes_on_the_results": {"notes": ["The relaxed crystal is itself among the listed phases, one built by analogy with a form of Ca₅Pt₂Sb.", "DFT often gives a metal weak moments that the real one lacks, so this one's may not be real."]}, "run_times": {"relaxation_and_ground_state": ["The learned potential PET-MAD, first guess at the structure, which DFT may not use (16 atoms): 9 s on 4 vCPUs (AMD EPYC).", "r²SCAN single point, 6 runs (16 atoms): from 11 s (75 k-points, light settings) to 76 s (75 k-points, spin-polarised, light settings) on 4 vCPUs (AMD EPYC), summing to 3.0 min.", "r²SCAN single point, 4 runs (spin-polarised): from 17 s (16 atoms, 128 k-points, light settings) to 1.8 min (32 atoms, 64 k-points, light settings) on 16 vCPUs (AMD EPYC), summing to 3.2 min.", "r²SCAN relaxation (16 atoms, 5×5×5 k-mesh, spin-polarised, 5 steps): 21 s on 16 vCPUs (AMD EPYC).", "r²SCAN single point with band energies (16 atoms, 200 k-points, bands at 70 k-points, spin-polarised): 35 s on 16 vCPUs (AMD EPYC).", "r²SCAN single point with density of states (16 atoms, 75 k-points, 600-point k-mesh for the density of states, spin-polarised): 26 s on 16 vCPUs (AMD EPYC).", "r²SCAN+SOC single point with density of states (16 atoms, 75 k-points, 600-point k-mesh for the density of states): 62 s on 16 vCPUs (AMD EPYC).", "Together these used 1.7 vCPU-hours."]}}